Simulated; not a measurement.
{"formula": "Ti12PtIn3", "space_group": "P4/mmm", "property": "relaxed structure and formation energy", "method": {"name": "r²SCAN", "program": "dft", "known_error": "On alloys and other crystals with few anions or none in our tests, it missed measured formation enthalpies by 0.05 eV per atom and volumes by 1.5% on average. Its competing phases and elements may have used any of our builds. Put on one zero, their energies agreed within 0.13 meV per atom in nine of ten, but about one magnetic run in fifty ended in another state."}, "notes": ["A learned potential took the relaxation's first steps, and DFT finished it. No distortion of lower symmetry was looked for, except any that an order of spins or orbitals brings, so the crystal may be unstable against one.", "The values with spin–orbit coupling rest on a further run, with no atom moved and the spins started along c. All the others leave it out.", "The hull is built from a list of measured and predicted phases of these elements, in the same method. Most of those were relaxed by a learned potential and then loosely by DFT, which in a few left the potential's cell as it was.", "In our tests the cohesive energies of 22 transition metals missed by 0.4 eV per atom on average, and a compound carries its elements' errors in proportion.", "The states at the Fermi level are averaged over about 0.1 eV.", "A label such as Ti1 counts that element's sites, in the structure's order.", "The formation energy is relative to ω-Ti (lower in r²SCAN than its usual form), fcc Pt and tetragonal In.", "Our list of phases has no other structure of this formula, so none was compared.", "r²SCAN can give a metal moments that are too large, or that the real one lacks, and can choose the wrong order."], "values": {"formation_energy_eV_per_atom": -0.278, "energy_above_hull_meV_per_atom": 43, "cohesive_energy_eV_per_atom": 4.6, "band_gap_eV": 0.0, "states_at_fermi_level_per_eV_per_atom": 0.5, "unenhanced_sommerfeld_coefficient_mJ_per_K2_per_mol_of_atoms": 1.18, "density_g_per_cm3": 6.39, "volume_Å3_per_atom": 18.08, "magnetic_order": "ferromagnetic", "kind_of_order_is_decided_in_this_method": true, "net_moment_μB_per_formula_unit": 16.58, "formation_energy_with_spin_orbit_eV_per_atom": -0.282, "band_gap_with_spin_orbit_eV": 0.0, "states_at_fermi_level_with_spin_orbit_per_eV_per_atom": 0.51, "dimensions_of_bonding": 3, "is_polar": false, "nearest_neighbours_Å": {"Ti–Pt": 2.78, "Ti–Ti": 2.78, "Ti–In": 2.95}, "neighbours": {"Ti1": "8 Ti at 2.78 Å and 4 Pt at 3.00 Å [cuboctahedron]", "Ti2 and Ti3": "8 Ti at 2.95 to 2.99 Å and 4 In at 3.00 Å [cuboctahedron]", "Ti4": "8 Ti (2 at 2.78, 2 at 2.95 and 4 at 3.00 Å), 2 Pt at 2.78 Å and 2 In at 2.99 Å [cuboctahedron]", "Ti5": "4 In (2 at 2.95 and 2 at 2.98 Å) and 8 Ti (2 at 2.98, 2 at 2.99 and 4 at 3.00 Å) [cuboctahedron]", "Pt": "12 Ti (8 at 2.78 and 4 at 3.00 Å) [cuboctahedron]", "In1 and In2": "12 Ti at 2.95 to 3.00 Å [cuboctahedron]"}, "shortest_distances_of_other_pairs_Å": {"Pt–In": 3.91}, "lowest_mixture_of_other_formulas": [{"formula": "Ti3In", "space_group": "I4/mmm", "share_of_atoms": 0.75, "formation_energy_eV_per_atom": -0.197, "structure_is_from": "the Materials Project"}, {"formula": "Ti3Pt", "space_group": "Pm-3n", "share_of_atoms": 0.25, "formation_energy_eV_per_atom": -0.694, "structure_is_from": "the Materials Project"}], "energy_above_that_mixture_meV_per_atom": 43}, "structure": {"cell": {"a": 4.236, "c": 16.118}, "sites": [["Ti", "1a", 0, 0, 0], ["Ti", "1b", 0, 0, 0.5], ["Ti", "2g", 0, 0, 0.2389], ["Ti", "4i", 0, 0.5, 0.1117], ["Ti", "4i", 0, 0.5, 0.3702], ["Pt", "1c", 0.5, 0.5, 0], ["In", "1d", 0.5, 0.5, 0.5], ["In", "2h", 0.5, 0.5, 0.2425]], "relaxed_in": "r²SCAN", "before_relaxation": {"source": "a calculated one from the Alexandria database", "space_group": "P4/mmm", "cell": {"a": 4.132, "c": 16.458}, "sites": [["Ti", "1a", 0, 0, 0], ["Ti", "1b", 0, 0, 0.5], ["Ti", "2g", 0, 0, 0.2425], ["Ti", "4i", 0, 0.5, 0.1164], ["Ti", "4i", 0, 0.5, 0.3734], ["Pt", "1c", 0.5, 0.5, 0], ["In", "1d", 0.5, 0.5, 0.5], ["In", "2h", 0.5, 0.5, 0.2442]]}}, "run_times": {"relaxation_and_ground_state": ["The learned potential PET-MAD, first guess at the structure, which DFT may not use (16 atoms): 15 s on 4 vCPUs (Intel Xeon).", "r²SCAN single point, 17 runs (16 atoms): from 25 s (32 k-points, spin-polarised) to 3.5 min (144 k-points, spin-polarised, light settings) on 4 vCPUs (Intel Xeon), summing to 22 min.", "r²SCAN single point, 20 runs (spin-polarised): from 16 s (16 atoms, 144 k-points, light settings) to 4.0 min (32 atoms, 72 k-points, light settings) on 16 vCPUs, summing to 28 min.", "r²SCAN relaxation, 5 runs (spin-polarised): from 19 s (16 atoms, 243 k-points, 5 steps) to 9.0 min (32 atoms, 484 k-points, 6 steps) on 16 vCPUs, summing to 12 min.", "r²SCAN single point, 4 runs (spin-polarised, light settings): from 1.8 min (16 atoms, 144 k-points) to 2.5 min (32 atoms, 72 k-points) on 16 vCPUs (AMD EPYC), summing to 8.5 min.", "r²SCAN single point, with its SCF unconverged (16 atoms, 144 k-points, spin-polarised, light settings): 5.9 min on 4 vCPUs (Intel Xeon).", "r²SCAN single point with band energies (16 atoms, 968 k-points, bands at 102 k-points, spin-polarised): 2.0 min on 16 vCPUs (Intel Xeon).", "r²SCAN single point with density of states (16 atoms, 98 k-points, 784-point k-mesh for the density of states, spin-polarised): 16 s on 16 vCPUs (AMD EPYC).", "r²SCAN+SOC single point with density of states (16 atoms, 98 k-points, 784-point k-mesh for the density of states): 2.6 min on 16 vCPUs (Intel Xeon).", "Together these used 16 vCPU-hours."]}}